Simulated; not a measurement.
{"material": "amorphous SiO₂/largely crystalline HfO₂ with an oxide layer of 75% Ba and 25% Ge", "family": "dipole layers between amorphous silica and largely crystalline hafnia", "design": {"dopant": "Ba", "codopant": "Ge", "share": 25}, "added_cations_1e14_per_cm2": {"Ba": 5.44, "Ge": 1.81}, "method": "Learned potentials made this structure. NEP89 quenched the two films, and PET-MAD relaxed them, and then, with every mass set to 25 u, melted the middle of the stack at 5000 K, held it at 3200 K for 4.5 ps, cooled it to 1400 K in 9 ps and then to 100 K, and relaxed it. r²SCAN at 500 eV (PAW, Γ point, dipole correction) then relaxed it for up to 12 steps, towards 0.12 eV/Å. Atoms tagged 0 stayed where the potentials put them, and those tagged 2 moved as one body. The undoped stacks' and crystalline oxides' values were calculated beforehand in the DFT code, with the same PAW files. A threshold shift is the vacuum step of a blank, which is the same stack with a layer of HfO₂, less this stack's.", "check_against_measurements": "This method missed its check: for six elements, differences between mean shifts were 0.32 V off, where 0.25 was allowed and predicting no change gives 0.44. That supports a large change's direction, and not its size. The other quantities are unchecked. No measured shift was compared for Ba. No measured shift was compared for Ge.", "limits": "There is no silicon channel, gate metal or fixed charge, and the layer was put at the interface by hand. The potentials have no explicit long-range electrostatics. PET-MAD's energies favour large dipoles more than r²SCAN's do, so it probably exaggerates differences between layers. The slab's free faces can set its gap. The melt's height is fixed by an assumed volume for each oxide, which the added thickness mostly repeats.", "note": "This is one small glass. Its step scatters from glass to glass by 0.6 to 1.2 V, depending on the layer, so only the mean of many is a prediction. A state's shares are as the DFT code divides it among the atoms, and another division would give other shares.", "zero_of_the_shifts": "The blank only adds HfO₂ to HfO₂, which should shift nothing, yet its vacuum step lies 0.26 ± 0.05 V from that of the stack with no layer, for an unknown cause. So the zero of these shifts is unsure by about that much, and those from the blank were mostly more negative than the measured ones.", "threshold_shift_of_all_cells_V": {"mean": -1.152, "standard_error": 0.093, "cells": 126, "mean_from_the_stack_with_no_layer": -0.889}, "r2SCAN": {"vacuum_step_hafnia_less_silica_eV": 0.97, "slab_gap_eV": 2.902, "highest_filled_state_shares": {"O": 0.95, "Si": 0.0, "Hf": 0.05, "Ba": 0.0, "Ge": 0.0}, "lowest_empty_state_shares": {"O": 0.66, "Si": 0.19, "Hf": 0.02, "Ba": 0.08, "Ge": 0.04}, "threshold_shift_V": -1.718, "largest_force_left_eV_per_angstrom": 0.035, "dopants": {"Ba": {"effective_coordination_number": 6.0, "oxygen_bond_angstrom": 2.731, "share_of_its_oxygens_on_Si": 0.59, "share_of_its_oxygens_on_Hf": 0.44}, "Ge": {"effective_coordination_number": 3.61, "oxygen_bond_angstrom": 1.75, "share_of_its_oxygens_on_Si": 0.25, "share_of_its_oxygens_on_Hf": 0.5}}, "Si_O_Si_bridges": 41, "oxygens_on_one_Si": 14, "O_O_bonds": 0}, "structure_from_the_learned_potentials": {"cell_angstrom": [10.5, 10.5, 29.0], "elements": "O Si Si O Si Si O O O O O O O O Si Si O Si O O Si O Si O O O O O O O O O Si Si Si Si O Si O O O O O O O O O Si Si Si O O Si O Si Si Si O O Si O Si O O O O O O O O Si O O O O Hf O Hf Hf O O Hf O O Hf O O O O O O O O O Hf O O O O Hf Hf O Hf Hf Hf O O Hf O Hf O O Hf Hf Hf O Hf O Hf Hf O Hf O O O O O O O O O O O O Hf O O Hf O O Hf Hf O O O O O O Ba Ba O O O O Ba Ba Ba O Ge O Ge Ba", "tags": "001111010100100111101010100001111000001110011111100001000101111000001001212112212111211222221112121212211222212222211212111111122121111222211212111111111111111111", "positions_angstrom": [[3.792, 8.636, 7.409], [7.759, 6.128, 5.676], [9.713, 1.28, 9.251], [5.473, 8.518, 9.753], [0.014, 8.768, 8.714], [1.773, 1.445, 11.066], [2.529, 9.743, 5.48], [4.068, 5.155, 9.594], [0.84, 8.974, 7.284], [9.651, 7.362, 8.758], [9.82, 1.981, 7.812], [0.315, 0.647, 5.792], [1.063, 8.482, 9.931], [5.934, 2.507, 5.386], [5.158, 8.145, 8.151], [5.85, 9.849, 10.746], [6.001, 3.506, 14.217], [3.246, 0.85, 8.77], [2.651, 1.614, 14.628], [5.305, 6.587, 7.768], [1.547, 2.478, 13.823], [7.894, 6.068, 7.287], [2.672, 5.273, 14.117], [7.062, 10.428, 5.34], [6.379, 3.1, 9.489], [6.581, 5.103, 5.228], [7.075, 1.338, 7.538], [5.059, 8.904, 5.103], [7.426, 7.683, 5.267], [3.161, 9.885, 9.424], [7.018, 9.437, 11.833], [6.459, 0.527, 9.832], [7.822, 3.562, 10.202], [0.003, 4.905, 5.815], [1.467, 10.311, 6.565], [2.9, 5.617, 5.609], [6.392, 8.9, 7.408], [5.436, 4.038, 5.694], [3.404, 5.275, 12.677], [3.083, 8.01, 11.477], [5.936, 0.905, 13.911], [0.161, 3.307, 5.662], [8.515, 2.015, 5.489], [8.653, 4.838, 9.486], [2.054, 2.528, 12.215], [0.469, 1.614, 10.191], [1.959, 6.746, 14.425], [10.277, 7.087, 18.109], [6.104, 1.646, 8.747], [7.073, 1.446, 5.92], [10.377, 5.223, 7.414], [4.625, 1.343, 8.118], [3.629, 8.592, 5.774], [8.615, 2.153, 10.069], [6.535, 8.962, 5.769], [9.963, 1.967, 6.192], [4.356, 5.309, 8.033], [3.093, 7.22, 16.739], [9.2, 5.596, 5.094], [1.785, 7.592, 15.848], [2.959, 1.869, 10.007], [2.389, 9.164, 10.656], [9.655, 10.14, 9.045], [1.372, 5.433, 5.141], [4.016, 4.548, 5.022], [2.956, 5.472, 7.235], [5.168, 4.098, 7.309], [2.117, 0.875, 7.639], [1.532, 4.077, 14.165], [3.246, 7.139, 5.202], [9.157, 5.873, 8.267], [7.483, 5.905, 13.762], [4.276, 7.421, 23.978], [5.926, 9.248, 18.226], [0.779, 10.236, 23.933], [6.105, 10.421, 19.796], [4.234, 8.958, 20.242], [0.778, 3.616, 22.443], [4.279, 8.867, 22.456], [0.409, 7.136, 16.55], [6.03, 5.031, 21.961], [4.143, 5.359, 17.142], [8.798, 3.317, 14.411], [3.872, 6.338, 19.14], [4.277, 3.615, 22.445], [9.538, 3.128, 17.785], [8.898, 6.285, 18.037], [6.03, 10.281, 21.971], [0.777, 4.981, 23.918], [7.776, 10.235, 23.932], [7.78, 4.982, 23.918], [2.528, 5.03, 21.962], [0.491, 1.342, 16.507], [4.358, 0.755, 16.292], [2.409, 10.454, 19.856], [7.775, 2.177, 23.974], [0.919, 9.114, 20.417], [7.775, 7.422, 23.976], [6.116, 8.585, 14.175], [6.027, 6.277, 23.548], [4.227, 2.576, 18.863], [4.276, 2.175, 23.976], [0.778, 8.869, 22.458], [5.737, 2.074, 15.731], [2.356, 0.468, 16.47], [2.528, 2.501, 22.161], [9.528, 7.754, 22.166], [7.778, 8.868, 22.457], [9.526, 10.281, 21.976], [0.786, 2.699, 18.507], [6.027, 7.754, 22.165], [2.527, 10.282, 21.974], [9.527, 6.276, 23.548], [9.526, 1.034, 23.557], [2.527, 6.277, 23.548], [0.966, 3.709, 20.214], [7.84, 2.563, 18.649], [0.778, 2.178, 23.972], [9.592, 9.895, 19.852], [6.027, 1.03, 23.555], [4.079, 3.864, 20.299], [2.313, 5.271, 19.875], [4.628, 10.474, 11.537], [2.565, 4.168, 18.107], [7.547, 1.798, 16.415], [2.747, 9.553, 18.052], [7.736, 9.005, 20.37], [9.527, 2.502, 22.162], [4.282, 10.233, 23.93], [7.663, 3.693, 20.181], [4.279, 4.981, 23.918], [5.621, 6.665, 17.346], [9.832, 8.661, 18.325], [4.194, 0.968, 20.115], [4.263, 8.176, 18.329], [9.528, 5.03, 21.96], [6.026, 2.502, 22.162], [7.776, 3.616, 22.443], [2.528, 7.756, 22.166], [2.552, 1.585, 18.229], [9.326, 1.579, 15.283], [2.528, 1.032, 23.556], [0.517, 0.965, 19.523], [0.778, 7.422, 23.977], [0.169, 1.696, 13.782], [5.999, 1.652, 18.627], [7.4, 3.938, 11.735], [1.854, 9.196, 15.518], [1.94, 5.734, 10.68], [7.081, 6.253, 19.831], [8.478, 10.392, 14.428], [1.862, 10.415, 11.61], [0.915, 6.479, 19.106], [5.161, 3.559, 17.183], [5.647, 6.708, 12.142], [7.713, 7.513, 16.044], [3.707, 9.614, 13.732], [8.175, 0.826, 19.472], [6.964, 9.998, 13.612], [3.747, 5.002, 15.261], [7.534, 4.206, 13.684], [4.856, 2.653, 12.019]]}, "structure_after_r2SCAN": {"cell_angstrom": [10.5, 10.5, 29.0], "elements": "O Si Si O Si Si O O O O O O O O Si Si O Si O O Si O Si O O O O O O O O O Si Si Si Si O Si O O O O O O O O O Si Si Si O O Si O Si Si Si O O Si O Si O O O O O O O O Si O O O O Hf O Hf Hf O O Hf O O Hf O O O O O O O O O Hf O O O O Hf Hf O Hf Hf Hf O O Hf O Hf O O Hf Hf Hf O Hf O Hf Hf O Hf O O O O O O O O O O O O Hf O O Hf O O Hf Hf O O O O O O Ba Ba O O O O Ba Ba Ba O Ge O Ge Ba", "tags": "001111010100100111101010100001111000001110011111100001000101111000001001212112212111211222221112121212211222212222211212111111122121111222211212111111111111111111", "positions_angstrom": [[3.792, 8.636, 7.409], [7.759, 6.128, 5.676], [9.684, 1.252, 9.238], [5.471, 8.483, 9.734], [-0.004, 8.76, 8.699], [1.74, 1.336, 11.053], [2.529, 9.743, 5.48], [4.065, 5.144, 9.585], [0.84, 8.974, 7.284], [9.621, 7.368, 8.731], [9.82, 1.981, 7.812], [0.315, 0.647, 5.792], [1.049, 8.437, 9.887], [5.934, 2.507, 5.386], [5.158, 8.145, 8.151], [5.832, 9.797, 10.744], [5.903, 3.312, 14.177], [3.249, 0.828, 8.772], [2.491, 1.321, 14.569], [5.305, 6.587, 7.768], [1.392, 2.243, 13.827], [7.894, 6.068, 7.287], [2.594, 4.984, 14.043], [7.062, 10.428, 5.34], [6.38, 3.088, 9.468], [6.581, 5.103, 5.228], [7.075, 1.338, 7.538], [5.059, 8.904, 5.103], [7.426, 7.683, 5.267], [3.136, 9.849, 9.384], [7.005, 9.374, 11.803], [6.428, 0.504, 9.842], [7.806, 3.55, 10.212], [0.003, 4.905, 5.815], [1.467, 10.311, 6.565], [2.9, 5.617, 5.609], [6.392, 8.9, 7.408], [5.436, 4.038, 5.694], [3.328, 4.989, 12.596], [3.073, 7.898, 11.386], [5.78, 0.704, 13.832], [0.161, 3.307, 5.662], [8.515, 2.015, 5.489], [8.642, 4.827, 9.468], [1.947, 2.365, 12.238], [0.464, 1.525, 10.144], [1.869, 6.453, 14.276], [10.049, 6.633, 17.905], [6.103, 1.63, 8.758], [7.073, 1.446, 5.92], [10.377, 5.223, 7.414], [4.625, 1.343, 8.118], [3.629, 8.592, 5.774], [8.609, 2.141, 10.06], [6.535, 8.962, 5.769], [9.963, 1.967, 6.192], [4.356, 5.309, 8.033], [2.911, 6.829, 16.622], [9.2, 5.596, 5.094], [1.631, 7.247, 15.716], [2.937, 1.816, 10.022], [2.389, 9.089, 10.608], [9.609, 10.115, 9.004], [1.372, 5.433, 5.141], [4.016, 4.548, 5.022], [2.956, 5.472, 7.235], [5.168, 4.098, 7.309], [2.117, 0.875, 7.639], [1.427, 3.837, 14.18], [3.246, 7.139, 5.202], [9.157, 5.873, 8.267], [7.318, 5.784, 13.825], [3.998, 6.944, 23.839], [5.666, 8.843, 18.052], [0.501, 9.758, 23.794], [5.85, 9.952, 19.68], [4.023, 8.504, 20.124], [0.5, 3.138, 22.304], [4.001, 8.39, 22.317], [0.249, 6.772, 16.384], [5.752, 4.553, 21.822], [3.904, 4.944, 17.102], [8.676, 3.24, 14.541], [3.531, 5.905, 19.031], [3.999, 3.138, 22.306], [9.28, 2.522, 17.463], [8.696, 5.792, 17.782], [5.752, 9.803, 21.832], [0.499, 4.504, 23.779], [7.498, 9.758, 23.793], [7.502, 4.505, 23.779], [2.25, 4.552, 21.823], [0.413, 1.0, 16.403], [4.18, 0.4, 16.18], [2.129, 10.018, 19.746], [7.497, 1.7, 23.835], [0.654, 8.656, 20.264], [7.497, 6.945, 23.837], [6.026, 8.419, 14.08], [5.749, 5.8, 23.409], [3.986, 2.118, 18.777], [3.998, 1.698, 23.837], [0.5, 8.392, 22.319], [5.487, 1.807, 15.624], [2.204, 0.068, 16.397], [2.25, 2.023, 22.022], [9.25, 7.277, 22.027], [7.5, 8.391, 22.318], [9.248, 9.804, 21.837], [0.546, 2.232, 18.348], [5.749, 7.277, 22.026], [2.249, 9.804, 21.834], [9.249, 5.799, 23.409], [9.248, 0.556, 23.418], [2.249, 5.8, 23.409], [0.656, 3.244, 20.053], [7.572, 2.074, 18.495], [0.5, 1.7, 23.834], [9.326, 9.419, 19.723], [5.749, 0.553, 23.416], [3.794, 3.421, 20.169], [2.013, 4.804, 19.754], [4.568, 10.366, 11.496], [2.296, 3.716, 17.969], [7.251, 1.487, 16.308], [2.527, 9.132, 17.947], [7.465, 8.537, 20.219], [9.249, 2.025, 22.023], [4.004, 9.756, 23.791], [7.437, 3.218, 20.012], [4.001, 4.504, 23.779], [5.396, 6.215, 17.368], [9.531, 8.188, 18.162], [3.937, 0.513, 20.014], [4.023, 7.733, 18.25], [9.25, 4.552, 21.821], [5.748, 2.025, 22.023], [7.498, 3.139, 22.304], [2.25, 7.278, 22.027], [2.313, 1.142, 18.171], [9.177, 1.473, 15.383], [2.25, 0.555, 23.417], [0.241, 0.502, 19.366], [0.5, 6.944, 23.838], [-0.04, 1.576, 13.787], [5.754, 1.2, 18.547], [7.38, 3.909, 11.731], [1.715, 8.844, 15.386], [1.897, 5.667, 10.682], [6.972, 5.755, 19.746], [8.365, 10.269, 14.432], [1.826, 10.302, 11.571], [0.644, 6.028, 18.943], [4.936, 3.168, 17.14], [5.617, 6.571, 12.13], [7.39, 7.392, 16.177], [3.626, 9.427, 13.681], [7.933, 0.346, 19.301], [6.897, 9.852, 13.595], [3.678, 4.676, 15.166], [7.424, 4.093, 13.778], [4.801, 2.564, 12.002]]}, "run_times": ["melt and quench of 2 cells with the learned potential PET-MAD, 64 runs (162 atoms): 2,371 to 5,927 s each on 4 vCPUs (AMD EPYC, Intel Xeon).", "r²SCAN relaxation, 126 runs (162 atoms): 121 to 983 s each on 16 vCPUs (AMD EPYC, Intel Xeon).", "HSE06 single point, 4 runs (162 atoms): 377 to 1,024 s each on 16 vCPUs (AMD EPYC, Intel Xeon).", "r²SCAN relaxation (162 atoms): 635 s on 16 vCPUs (AMD EPYC)."]}